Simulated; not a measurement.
{"formula": "PbSe", "space_group": "Fm-3m", "property": "the optical frequencies, with the atoms that move in each", "method": {"name": "lattice dynamics at Γ, starting from the crystal as relaxed in vdW-DF2", "program": "VASP 6.6.1", "run_in": "vdW-DF2", "as_run": ["VASP calculated the vibrations at Γ from displacements in vdW-DF2, for the relaxed crystal."], "by_quantity": ["highest phonon at Γ without LO–TO splitting: vdW-DF2; negative for an imaginary frequency, so the structure is unstable in this method"], "in_general": "The harmonic frequencies at the zone centre of the primitive cell are calculated in the ground state's own method and magnetic order, for a metal or an insulator. They leave out the longitudinal shift, anharmonicity and the rest of the zone, so they can't show that a crystal is stable. Against 15 or more crystals' measurements, r²SCAN's and HSE06's highest frequency was typically 2 or 3% off, more if soft. Our DFT code gives the force constants, or VASP the forces on displaced atoms, from which our own scripts take them. The scripts impose the crystal's symmetry and the acoustic sum rule, and find the modes.", "caveats": ["An imaginary frequency means that in vdW-DF2 the crystal would distort along that vibration."]}, "notes": ["VASP calculated the vibrations at Γ from displacements in vdW-DF2, for the relaxed crystal."], "caution": "Some of these results are doubtful; see the notes after them.", "structure": {"cell": {"a": 6.411}, "sites": [["Pb", "4a", 0, 0, 0], ["Se", "4b", 0.5, 0.5, 0.5]], "relaxed_in": "vdW-DF2", "starting_structure": "a measured one from the Crystallography Open Database"}, "values": {"lowest_optical_vibration_at_Γ_in_cm⁻¹": -23, "highest_vibration_at_Γ_without_the_longitudinal_shift_in_cm⁻¹": -23}, "notes_on_the_results": {"notes": ["Optical vibrations at Γ in cm⁻¹: 23i (×3). Its kinetic energy is 72% Se and 28% Pb. In a polar crystal these are the transverse frequencies.", "An imaginary frequency means that in vdW-DF2 the crystal would distort along that vibration. Moving the atoms along the vibration at 23i cm⁻¹ would lower the space group to I4mm, R3m or Imm2, or further, depending on how its components are combined.", "With an imaginary vibration, no element's frequency in step with its copies is given, nor the root mean square of all."]}, "run_times": {"this_calculation": ["VASP, vdW-DF2 forces in one displaced cell for Γ phonons, 4 runs (2 atoms): from 31 s (8×8×8 k-mesh) to 66 s (13×13×13 k-mesh) on 16 vCPUs, summing to 3.3 min."]}}